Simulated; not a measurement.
{"material": "bilayer ScTe₃", "family": "van der Waals bilayers", "design": {"layer": "ScTe3"}, "joint": "bilayer ScTe₃", "method": "Two layers in vacuum, at 0 K, with their atoms and lattice relaxed in r²SCAN+rVV10 (PAW, 500 eV, and 700 eV for the lattice). They are also pressed up to 1.2 Å closer and relaxed again, and the lower minimum is kept. Stiffnesses are those between the layers' centres of mass, with each plane of atoms free to move as a whole, and that for shear is the mean of two directions. The parted layers keep the joint's lattice. Where a crystal has two unlike gaps that alternate, only one is calculated. Band gaps are found on a k-mesh, where any spin–orbit shift is r²SCAN's, and any shift to HSE06 is interpolated from a mesh that may be coarser. Energies and forces have no spin–orbit coupling or dipole correction. No other stacking, magnetic order or charge-density wave is sought.", "check_against_measurements": {"summary": "Against the shear modes of few-layer graphene, hBN and 18 stacks of chalcogenides, measured by Raman scattering or pump and probe, the mean shear stiffness was 38% off in a change between two of them, and it met the check's bar only without Bi₂Te₃ (Zhao et al., 2014), which had been set aside beforehand. It was too low in every case, and by 26 to 62% in the tellurides, among them MnBi₂Te₄ (Bartram et al., 2022), the only magnet or ternary, and one crystal's softer direction was threefold off (Froehlicher et al., 2017). Against breathing modes the normal stiffness was too low in 17 of 20 crystals, and most of its error is from Bi₂Te₃ and MnBi₂Te₄, whose measurements others contradict. The gap was 0.15 Å wider on average than 26 bulk crystals' (Crystallography Open Database), or 0.08 Å without the four whose outermost atoms are pnictogens. The work of separation missed its bar, and at 0.19 J/m² off in a change did no better than predicting none.", "properties": {"shear stiffness": {"bar": "met", "least_change_taken_as_resolved": "40%"}, "normal stiffness": {"bar": "missed, with an error in a change of 76% on all 20 crystals, against a bar of 28%, and 104% for predicting no change", "least_change_taken_as_resolved": "80%"}, "gap between the layers": {"bar": "missed, with an error in a change of 0.33 Å, against a bar of 0.15, and 0.64 for predicting no change", "least_change_taken_as_resolved": "0.35 Å"}}, "failed": {"work of separation": "an error in a change of 0.19 J/m², against a bar of 0.10 and 0.19 for predicting no change"}}, "start": "The layers began as they lie in a library's structure of the crystal, which a learned potential had relaxed. The library doesn't list that structure as measured. Their gap began at 4.21 Å. Once relaxed, they were pressed 1.2 Å closer and relaxed again, which led to the same energy, within 0.002 J/m².", "spins": "The calculation has no spin polarisation.", "k_mesh": [13, 13], "values": {"normal_stiffness_GPa_per_nm": 55.9, "breathing_mode_per_cm": 19.8, "breathing_mode_share_of_rigid_motion": 0.97, "shear_stiffness_GPa_per_nm": 13.4, "shear_modes_per_cm": [9.5, 9.6], "gap_between_outermost_nuclei_angstrom": 3.739, "nearest_atoms": "Te–Te", "nearest_distance_angstrom": 4.3, "work_of_separation_J_per_m2": 0.389, "rigid_pull_angstrom_and_J_per_m2": [[-0.3525, 0.0621], [-0.1725, 0.0124], [0.0075, 0.0], [0.1875, 0.0103], [0.3675, 0.0334], [0.5475, 0.0628], [0.7275, 0.0944], [0.9075, 0.1255], [1.0875, 0.1548]], "one_layer_as_it_lies_in_the_joint": {"method": "r²SCAN+rVV10 without spin–orbit coupling", "band_gap_eV": 0}, "bilayer": {"method": "r²SCAN+rVV10 without spin–orbit coupling", "band_gap_eV": 0}}, "structure_before_relaxing": {"lattice_angstrom": [[4.2978, 0.0, 0.0], [0.0, 4.3007, 0.0], [0.0, 0.0, 37.8]], "symbols": ["Sc", "Te", "Te", "Te", "Te", "Sc", "Te", "Te", "Sc", "Te", "Te", "Te", "Te", "Sc", "Te", "Te"], "positions_angstrom": [[2.149, 3.226, 14.476], [2.149, 1.075, 16.794], [2.149, 3.226, 11.445], [0.0, 3.226, 16.794], [0.0, 1.075, 13.537], [0.0, 1.075, 10.506], [2.149, 1.075, 8.188], [0.0, 3.226, 8.188], [0.0, 3.226, 27.294], [0.0, 1.075, 29.612], [0.0, 3.226, 24.263], [2.149, 3.226, 29.612], [2.149, 1.075, 26.355], [2.149, 1.075, 23.324], [0.0, 1.075, 21.006], [2.149, 3.226, 21.006]], "layer": [0, 0, 0, 0, 0, 0, 0, 0, 1, 1, 1, 1, 1, 1, 1, 1]}, "structure": {"lattice_angstrom": [[4.2495, 0.0, 0.0], [0.0, 4.2493, 0.0], [0.0, 0.0, 37.8]], "symbols": ["Sc", "Te", "Te", "Te", "Te", "Sc", "Te", "Te", "Sc", "Te", "Te", "Te", "Te", "Sc", "Te", "Te"], "positions_angstrom": [[2.125, 3.187, 14.64], [2.125, 1.062, 17.027], [2.125, 3.187, 11.636], [0.0, 3.187, 17.026], [0.0, 1.062, 13.748], [0.0, 1.062, 10.742], [2.125, 1.062, 8.359], [0.0, 3.187, 8.359], [0.0, 3.187, 27.051], [0.0, 1.062, 29.433], [0.0, 3.187, 24.045], [2.125, 3.187, 29.433], [2.125, 1.062, 26.157], [2.125, 1.062, 23.153], [0.0, 1.062, 20.767], [2.125, 3.187, 20.766]], "layer": [0, 0, 0, 0, 0, 0, 0, 0, 1, 1, 1, 1, 1, 1, 1, 1]}, "run_times": ["r²SCAN+rVV10 relaxation of the lattice in the DFT code, 2 runs (16 atoms): 439 to 851 s each on 16 vCPUs (AMD EPYC, Intel Xeon).", "r²SCAN+rVV10 relaxation, 3 runs (8 to 16 atoms): 25 to 88 s each on 16 vCPUs (AMD EPYC, Intel Xeon).", "r²SCAN+rVV10 single points, 9 runs (16 atoms): 137 to 837 s each on 16 vCPUs (AMD EPYC).", "r²SCAN+rVV10 band edges, 2 runs (8 to 16 atoms): 15 to 42 s each on 16 vCPUs (AMD EPYC)."]}